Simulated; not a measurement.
{"formula": "ZrPdGe", "space_group": "P2_1/m", "property": "band gap", "method": {"name": "HSE06, without phonons or spin–orbit coupling", "program": "dft", "known_error": "In our tests HSE06 closed several narrow gaps, of up to 0.3 eV, and an optical one of 0.75 eV. A zero can also be false where the real crystal has a lower symmetry."}, "values": {"band_gap_eV": 0.0}, "structure": {"cell": {"a": 6.722, "b": 3.973, "c": 11.549, "beta": 90.16}, "sites": [["Zr", "2e", 0.0285, 0.25, 0.2073], ["Zr", "2e", 0.5314, 0.25, 0.1223], ["Zr", "2e", 0.6615, 0.25, 0.4212], ["Pd", "2e", 0.0036, 0.25, 0.5904], ["Pd", "2e", 0.1428, 0.25, 0.9591], ["Pd", "2e", 0.6304, 0.25, 0.7052], ["Ge", "2e", 0.2482, 0.25, 0.4147], ["Ge", "2e", 0.2637, 0.25, 0.7497], ["Ge", "2e", 0.7522, 0.25, 0.9161]], "relaxed_in": "r²SCAN", "starting_structure": "a calculated one from the Alexandria database"}, "ground_state": {"method": "r²SCAN", "program": "dft", "energy_above_hull_meV_per_atom": 0, "band_gap_eV": 0.0, "magnetic_order": "none"}, "notes_on_the_results": {"notes": ["The valence and conduction bands overlap, by at least 0.51 eV."]}, "run_times": {"this_property": ["HSE06 single point with band energies (18 atoms, 48 k-points, bands at 4 k-points): 49 s on 16 vCPUs (Intel Xeon)."]}}